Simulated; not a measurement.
{"material": "amorphous La₅₄Si₄₆ oxynitride with 23% N", "family": "amorphous high-κ oxides", "design": {"base": "La", "second": "Si", "second_percent": 46, "third": null, "third_percent": 0, "fourth": null, "fourth_percent": 0, "nitrogen": 23}, "nominal_atomic_percent": {"La": 21.16, "N": 13.99, "O": 46.82, "Si": 18.03}, "method": "One cell of this glass, which learned potentials quenched from the melt and DFT then relaxed. One cell's values scatter about the glass's. Springs kept the hot anions from pairing. So fast a quench leaves more disorder than a real glass has, and the composition may really crystallise or unmix. VASP then calculated the cells in r²SCAN+rVV10 at one k-point, without spin. A cell counts as relaxed if no force is over 0.15 eV/Å. A learned potential proposes how the ions follow a strain or a field, and directions in which it slides are pinned. That can leave one cell's modulus a fifth too high. The moduli are Voigt's averages, an upper bound. Neighbours are counted within 1.32 times the cation's usual distance to its three nearest anions, and their means are over the cations. The mean bond length averages each kind of bond's median. The formation energy is from the elements' crystals and molecules, whose runs had their own cutoff and k-meshes, with no correction. The electrons' responses are plain r²SCAN's. The spectrum is of independent electrons on a finer mesh, with the empty bands raised by HSE06's shift. Tauc's line is fitted where α is 30,000 to 200,000 per cm, and no gap is given where it ends well below the cells' lowest transitions. The index is at 633 nm, from ε∞ in a finite field, with that spectrum's dispersion.", "check_against_measurements": {"summary": "Against measurements on dense films and bulk glasses of oxides and oxynitrides, this method's mean error, and its root-mean-square error in a change, were: density 1% low and 5% (45 cases); Young's modulus 18% low and 21% (29 cases); index 1% high and 3% (34 cases); dielectric constant κ 3% low and 37% (76 cases); Tauc gap 13% low and 23% (31 cases, and 1 with no value). Over amorphous materials of all sorts, they were 1% high and 2% for 50 bond lengths, and 1% high and 13% for 53 coordination numbers. No formation energy or thermal conductivity was compared.", "properties": {"density": {"bar": "met", "least_change_taken_as_resolved": "12%"}, "Young's modulus": {"bar": "missed, with an error in a change of 21% (23% among films), against a bar of 11% and 64% for predicting no change", "least_change_taken_as_resolved": "26%"}, "refractive index": {"bar": "missed, with an error in a change of 4.1% among films, against a bar of 3.5% and 19% for predicting no change", "least_change_taken_as_resolved": "7%"}, "dielectric constant κ": {"bar": "missed, with an error in a change of 37% (45% among films), against a bar of 15% and 90% for predicting no change", "least_change_taken_as_resolved": "57%"}, "Tauc gap": {"bar": "missed, with an error in a change of 23%, against a bar of 9% and 39% for predicting no change", "least_change_taken_as_resolved": "26%"}, "mean bond length": {"bar": "missed, with an error in a change of 2.7% among films, against a bar of 2% and 22% for predicting no change", "least_change_taken_as_resolved": "4%"}, "mean coordination number": {"bar": "missed, with an error in a change of 13% (15% among films), against a bar of 10% and 69% for predicting no change", "least_change_taken_as_resolved": "17%"}}}, "atoms_in_the_cell": {"La": 20, "N": 14, "O": 45, "Si": 18}, "density_g_per_cm3": 4.802, "youngs_modulus_gpa": 79.961, "mean_coordination": 5.474, "mean_bond_length_angstrom": 2.234, "formation_energy_ev_per_atom": -2.923, "static_dielectric_constant": 16.299, "refractive_index": 1.94, "tauc_gap_ev": 4.535, "bulk_modulus_gpa": 80.369, "shear_modulus_gpa": 29.966, "electronic_dielectric_constant": 3.657, "hse06_gap_between_levels_at_gamma_ev": 4.332, "failures": [], "structure_from_the_learned_potential": {"cubic_cell_side_angstrom": 11.342, "positions_angstrom": {"La": [[3.031, 10.424, 5.531], [0.6, 9.683, 8.855], [9.664, 1.02, 7.689], [4.904, 8.11, 10.617], [1.579, 2.854, 11.1], [8.542, 3.932, 10.17], [9.818, 4.173, 5.585], [2.561, 5.801, 9.289], [2.532, 5.237, 2.388], [8.417, 6.792, 3.467], [5.79, 1.011, 10.911], [7.934, 3.0, 2.393], [9.774, 9.209, 5.683], [0.278, 7.384, 0.244], [2.567, 2.703, 6.625], [5.949, 4.553, 5.312], [0.345, 1.625, 3.363], [6.415, 10.078, 7.85], [4.159, 2.219, 2.805], [6.754, 0.471, 4.657]], "N": [[10.02, 0.069, 9.957], [6.74, 1.385, 8.495], [0.733, 8.767, 4.356], [0.066, 2.59, 6.738], [4.902, 9.48, 1.263], [0.403, 0.942, 0.826], [3.777, 1.395, 8.835], [0.979, 9.585, 1.351], [9.274, 10.716, 0.903], [1.619, 5.992, 4.744], [2.472, 10.405, 7.811], [8.48, 6.334, 10.311], [10.835, 5.096, 7.719], [5.384, 3.036, 7.045]], "O": [[2.963, 9.322, 3.167], [10.867, 10.55, 7.082], [8.013, 2.251, 6.157], [3.904, 2.929, 0.148], [9.291, 9.246, 3.414], [3.152, 5.331, 7.01], [4.868, 4.535, 1.863], [2.754, 7.855, 10.257], [5.206, 9.131, 5.735], [9.295, 8.826, 10.026], [9.36, 7.443, 7.867], [9.57, 7.276, 1.332], [1.439, 5.198, 0.111], [4.536, 5.509, 10.715], [8.072, 10.641, 6.369], [1.616, 3.628, 8.761], [1.846, 3.051, 2.245], [6.146, 1.509, 1.685], [5.009, 0.37, 6.59], [7.298, 10.502, 10.27], [9.307, 2.155, 0.483], [7.952, 4.7, 4.189], [7.025, 7.794, 1.015], [6.077, 2.597, 4.086], [4.329, 6.686, 5.01], [7.99, 5.288, 1.406], [2.332, 1.243, 4.791], [7.892, 4.012, 7.956], [10.31, 6.642, 4.792], [2.096, 11.064, 10.431], [4.604, 10.313, 9.615], [0.332, 7.215, 9.192], [6.92, 8.03, 8.875], [5.958, 7.99, 3.368], [6.394, 3.53, 11.083], [8.923, 0.54, 3.346], [0.32, 7.597, 6.695], [7.159, 10.144, 2.503], [4.615, 11.187, 3.525], [10.552, 2.876, 9.338], [2.958, 0.114, 1.524], [1.478, 7.239, 2.218], [10.199, 3.159, 3.565], [3.572, 4.246, 4.668], [6.902, 7.01, 5.481]], "Si": [[5.105, 1.523, 7.798], [8.429, 7.614, 9.244], [4.986, 4.195, 0.251], [8.269, 6.657, 0.587], [3.255, 11.125, 9.098], [8.788, 10.489, 2.506], [3.926, 10.343, 2.32], [8.857, 10.312, 10.61], [5.58, 7.778, 4.982], [6.257, 8.887, 2.027], [7.065, 2.729, 7.43], [1.427, 8.773, 2.794], [10.149, 0.769, 0.211], [1.541, 11.01, 0.691], [0.524, 7.206, 5.033], [3.07, 5.645, 5.442], [10.873, 6.709, 7.875], [0.077, 3.575, 8.137]]}}, "structure_relaxed_by_dft": {"cubic_cell_side_angstrom": 11.324, "positions_angstrom": {"La": [[2.995, 10.387, 5.514], [0.604, 9.671, 8.846], [9.63, 1.007, 7.675], [4.91, 8.103, 10.58], [1.595, 2.825, 11.071], [8.533, 3.924, 10.145], [9.782, 4.159, 5.589], [2.57, 5.791, 9.274], [2.526, 5.234, 2.373], [8.402, 6.788, 3.456], [5.782, 0.997, 10.909], [7.89, 3.023, 2.379], [9.744, 9.164, 5.695], [0.266, 7.359, 0.241], [2.557, 2.664, 6.62], [5.934, 4.556, 5.307], [0.324, 1.642, 3.343], [6.383, 10.07, 7.833], [4.134, 2.212, 2.817], [6.741, 0.471, 4.644]], "N": [[9.993, 0.071, 9.938], [6.761, 1.377, 8.48], [0.752, 8.76, 4.365], [0.041, 2.571, 6.744], [4.903, 9.475, 1.249], [0.395, 0.947, 0.828], [3.784, 1.419, 8.847], [0.985, 9.567, 1.333], [9.26, 10.695, 0.902], [1.612, 5.963, 4.721], [2.457, 10.427, 7.793], [8.487, 6.321, 10.285], [10.82, 5.08, 7.712], [5.391, 3.047, 7.041]], "O": [[2.959, 9.303, 3.15], [10.839, 10.525, 7.068], [8.002, 2.239, 6.123], [3.911, 2.925, 0.17], [9.295, 9.217, 3.416], [3.167, 5.342, 7.002], [4.88, 4.529, 1.892], [2.766, 7.858, 10.188], [5.176, 9.119, 5.728], [9.286, 8.811, 9.991], [9.353, 7.431, 7.839], [9.56, 7.262, 1.334], [1.415, 5.183, 0.097], [4.541, 5.511, 10.725], [8.05, 10.612, 6.368], [1.626, 3.614, 8.739], [1.836, 3.058, 2.23], [6.132, 1.483, 1.698], [4.98, 0.39, 6.59], [7.272, 10.457, 10.256], [9.268, 2.157, 0.487], [7.929, 4.701, 4.186], [7.027, 7.787, 1.004], [6.059, 2.592, 4.088], [4.327, 6.661, 4.978], [7.974, 5.276, 1.391], [2.307, 1.233, 4.781], [7.914, 4.001, 7.919], [10.291, 6.636, 4.79], [2.087, 11.085, 10.409], [4.588, 10.31, 9.603], [0.335, 7.204, 9.186], [6.905, 8.013, 8.842], [5.935, 7.969, 3.349], [6.405, 3.519, 11.093], [8.924, 0.535, 3.356], [0.337, 7.578, 6.687], [7.156, 10.115, 2.523], [4.604, 11.167, 3.531], [10.561, 2.877, 9.372], [2.961, 0.125, 1.519], [1.466, 7.228, 2.215], [10.174, 3.186, 3.555], [3.558, 4.208, 4.669], [6.903, 7.021, 5.469]], "Si": [[5.111, 1.543, 7.806], [8.418, 7.598, 9.215], [4.993, 4.19, 0.276], [8.261, 6.646, 0.575], [3.249, 11.137, 9.082], [8.787, 10.466, 2.508], [3.928, 10.326, 2.312], [8.838, 10.29, 10.596], [5.566, 7.767, 4.966], [6.249, 8.874, 2.016], [7.061, 2.723, 7.409], [1.415, 8.767, 2.786], [10.125, 0.775, 0.214], [1.535, 11.002, 0.692], [0.534, 7.192, 5.02], [3.061, 5.623, 5.425], [10.866, 6.691, 7.864], [0.075, 3.565, 8.139]]}}, "run_times": ["melt and quench on the learned potential PET-MAD-S 1.6 (with VASP's single points, to correct its pressure), 6 runs (97 to 102 atoms): 6,552 to 9,487 s each on 4 vCPUs (AMD EPYC).", "r²SCAN+rVV10 relaxation in VASP, 6 runs (97 to 102 atoms): 438 to 2,401 s each on 16 vCPUs (AMD EPYC, Intel Xeon).", "r²SCAN response to a field in VASP, 4 runs (97 to 102 atoms): 2,039 to 3,754 s each on 16 vCPUs (AMD EPYC).", "r²SCAN+rVV10 force constants in VASP, 4 runs (97 to 102 atoms): 909 to 1,262 s each on 16 vCPUs (AMD EPYC).", "r²SCAN+rVV10 elastic constants in VASP, 6 runs (97 to 102 atoms): 1,062 to 1,956 s each on 16 vCPUs (AMD EPYC, Intel Xeon).", "HSE06 levels in VASP, 4 runs (97 to 102 atoms): 428 to 556 s each on 16 vCPUs (AMD EPYC).", "r²SCAN optical spectrum in VASP, 4 runs (97 to 102 atoms): 970 to 1,294 s each on 16 vCPUs (AMD EPYC, Intel Xeon)."]}